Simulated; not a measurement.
{"material": "amorphous Si₇₃Mg₂₇ oxide", "family": "silicate glasses and oxynitrides", "design": {"base": "Si", "second": "Mg", "second_percent": 27, "third": null, "third_percent": 0, "fourth": null, "fourth_percent": 0, "nitrogen": 0}, "nominal_atomic_percent": {"Mg": 9.89, "O": 63.37, "Si": 26.74}, "method": "One cell of this glass, which learned potentials quenched from the melt and DFT then relaxed. One cell's values scatter about the glass's. Springs kept the hot anions from pairing. So fast a quench leaves more disorder than a real glass has, and the composition may really crystallise or unmix. VASP then calculated the cells in r²SCAN+rVV10 at one k-point, without spin. A cell counts as relaxed if no force is over 0.15 eV/Å. A learned potential proposes how the ions follow a strain or a field, and directions in which it slides are pinned. That can leave one cell's modulus a fifth too high. The moduli are Voigt's averages, an upper bound. Neighbours are counted within 1.32 times the cation's usual distance to its three nearest anions, and their means are over the cations. The mean bond length averages each kind of bond's median. The formation energy is from the elements' crystals and molecules, whose runs had their own cutoff and k-meshes, with no correction. The electrons' responses are plain r²SCAN's. The spectrum is of independent electrons on a finer mesh, with the empty bands raised by HSE06's shift. Tauc's line is fitted where α is 30,000 to 200,000 per cm, and no gap is given where it ends well below the cells' lowest transitions. The index is at 633 nm, from ε∞ in a finite field, with that spectrum's dispersion.", "check_against_measurements": {"summary": "Against measurements on dense films and bulk glasses of oxides and oxynitrides, this method's mean error, and its root-mean-square error in a change, were: density 1% low and 5% (45 cases); Young's modulus 18% low and 21% (29 cases); index 1% high and 3% (34 cases); dielectric constant κ 3% low and 37% (76 cases); Tauc gap 13% low and 23% (31 cases, and 1 with no value). Over amorphous materials of all sorts, they were 1% high and 2% for 50 bond lengths, and 1% high and 13% for 53 coordination numbers. No formation energy or thermal conductivity was compared.", "properties": {"density": {"bar": "met", "least_change_taken_as_resolved": "12%"}, "Young's modulus": {"bar": "missed, with an error in a change of 21% (23% among films), against a bar of 11% and 64% for predicting no change", "least_change_taken_as_resolved": "26%"}, "refractive index": {"bar": "missed, with an error in a change of 4.1% among films, against a bar of 3.5% and 19% for predicting no change", "least_change_taken_as_resolved": "7%"}, "dielectric constant κ": {"bar": "missed, with an error in a change of 37% (45% among films), against a bar of 15% and 90% for predicting no change", "least_change_taken_as_resolved": "57%"}, "Tauc gap": {"bar": "missed, with an error in a change of 23%, against a bar of 9% and 39% for predicting no change", "least_change_taken_as_resolved": "26%"}, "mean bond length": {"bar": "missed, with an error in a change of 2.7% among films, against a bar of 2% and 22% for predicting no change", "least_change_taken_as_resolved": "4%"}, "mean coordination number": {"bar": "missed, with an error in a change of 13% (15% among films), against a bar of 10% and 69% for predicting no change", "least_change_taken_as_resolved": "17%"}}}, "atoms_in_the_cell": {"Mg": 10, "O": 64, "Si": 27}, "density_g_per_cm3": 2.462, "youngs_modulus_gpa": 59.172, "mean_coordination": 4.135, "mean_bond_length_angstrom": 1.742, "formation_energy_ev_per_atom": -2.97, "static_dielectric_constant": 5.265, "refractive_index": 1.519, "tauc_gap_ev": 6.65, "bulk_modulus_gpa": 38.899, "shear_modulus_gpa": 23.736, "electronic_dielectric_constant": 2.279, "hse06_gap_between_levels_at_gamma_ev": 5.751, "failures": [], "structure_from_the_learned_potential": {"cubic_cell_side_angstrom": 11.155, "positions_angstrom": {"Mg": [[0.768, 7.339, 2.413], [5.356, 5.888, 0.234], [2.652, 7.2, 10.978], [8.588, 5.809, 2.68], [1.346, 2.831, 5.682], [9.722, 10.424, 9.238], [9.967, 1.575, 7.599], [5.525, 8.621, 9.482], [6.864, 11.139, 8.177], [2.384, 5.604, 4.67]], "O": [[1.639, 7.142, 5.473], [1.003, 4.239, 4.294], [10.645, 5.668, 2.504], [4.129, 10.082, 5.721], [2.757, 3.218, 9.342], [1.55, 7.245, 8.404], [5.773, 10.518, 0.268], [8.178, 3.3, 5.792], [7.252, 5.951, 1.186], [3.368, 10.881, 1.351], [5.511, 0.745, 2.552], [5.862, 7.916, 5.541], [4.283, 1.384, 4.85], [6.626, 0.24, 4.894], [0.984, 1.926, 10.874], [8.256, 7.459, 3.541], [7.689, 10.032, 9.705], [2.473, 11.019, 3.799], [5.225, 6.709, 3.244], [4.745, 1.727, 0.228], [6.844, 5.352, 4.779], [0.82, 9.722, 5.729], [8.699, 9.69, 4.993], [11.098, 0.006, 7.859], [3.82, 7.933, 7.128], [10.879, 0.604, 1.605], [8.365, 0.359, 6.898], [5.284, 3.83, 10.01], [2.152, 9.815, 7.988], [6.525, 7.11, 10.204], [8.972, 1.144, 4.399], [10.49, 8.318, 9.21], [2.569, 6.529, 2.887], [2.862, 3.869, 6.07], [4.111, 5.091, 8.038], [9.636, 3.643, 3.655], [9.253, 7.113, 11.121], [0.19, 3.077, 8.481], [9.682, 2.64, 0.495], [4.233, 7.343, 0.989], [10.587, 7.803, 6.729], [5.801, 1.375, 8.905], [9.595, 9.613, 2.576], [10.618, 2.43, 5.923], [0.532, 3.127, 2.046], [3.564, 8.368, 9.664], [2.107, 0.713, 6.251], [5.81, 9.513, 7.707], [7.237, 2.451, 10.856], [7.488, 8.707, 0.869], [9.042, 3.87, 9.476], [5.613, 3.678, 6.432], [0.71, 7.405, 0.265], [4.369, 5.747, 5.452], [1.396, 9.182, 2.133], [9.203, 1.245, 9.402], [3.839, 8.928, 3.077], [0.498, 4.484, 10.344], [10.722, 8.06, 4.132], [3.503, 5.494, 10.575], [6.316, 2.797, 4.042], [10.482, 5.769, 8.323], [8.383, 0.009, 0.874], [10.297, 9.675, 0.033]], "Si": [[9.831, 10.569, 1.357], [11.104, 7.25, 8.125], [1.186, 10.648, 6.997], [4.811, 0.389, 1.127], [6.726, 3.786, 5.272], [4.218, 4.514, 6.544], [1.242, 3.102, 9.811], [11.102, 4.245, 3.095], [3.862, 4.422, 9.479], [3.268, 0.159, 5.156], [2.77, 8.344, 8.276], [9.202, 8.666, 3.83], [5.755, 2.261, 10.201], [10.516, 4.416, 9.156], [11.106, 2.078, 0.99], [9.388, 2.628, 4.908], [5.664, 6.514, 4.759], [7.631, 7.205, 0.238], [0.455, 8.15, 5.489], [4.952, 8.903, 6.484], [7.349, 10.142, 0.136], [3.911, 7.39, 2.549], [10.542, 8.056, 10.849], [2.681, 9.971, 2.553], [8.191, 0.031, 5.321], [8.746, 2.469, 10.343], [5.703, 1.281, 4.056]]}}, "structure_relaxed_by_dft": {"cubic_cell_side_angstrom": 11.096, "positions_angstrom": {"Mg": [[0.759, 7.269, 2.388], [5.339, 5.83, 0.215], [2.656, 7.187, 10.936], [8.527, 5.718, 2.67], [1.353, 2.843, 5.666], [9.664, 10.371, 9.179], [9.893, 1.581, 7.574], [5.506, 8.57, 9.421], [6.836, 0.003, 8.144], [2.403, 5.603, 4.641]], "O": [[1.711, 7.208, 5.375], [0.984, 4.271, 4.302], [10.58, 5.631, 2.452], [4.102, 10.033, 5.682], [2.735, 3.209, 9.271], [1.557, 7.144, 8.322], [5.726, 10.481, 0.262], [8.147, 3.242, 5.793], [7.226, 5.879, 1.165], [3.303, 10.825, 1.331], [5.453, 0.756, 2.526], [5.89, 7.914, 5.49], [4.253, 1.404, 4.832], [6.586, 0.232, 4.857], [0.992, 1.897, 10.837], [8.162, 7.366, 3.538], [7.649, 9.972, 9.658], [2.439, 10.974, 3.782], [5.244, 6.678, 3.204], [4.657, 1.734, 0.205], [6.864, 5.315, 4.751], [0.709, 9.723, 5.668], [8.64, 9.606, 4.966], [11.032, 0.025, 7.854], [3.846, 7.866, 7.077], [10.839, 0.574, 1.652], [8.331, 0.351, 6.863], [5.261, 3.846, 9.977], [2.11, 9.709, 7.891], [6.496, 7.046, 10.117], [8.941, 1.112, 4.353], [10.462, 8.293, 9.133], [2.592, 6.478, 2.826], [2.852, 3.909, 6.045], [4.104, 5.117, 8.013], [9.575, 3.625, 3.635], [9.21, 7.089, 11.041], [0.151, 3.06, 8.462], [9.634, 2.602, 0.542], [4.268, 7.343, 0.953], [10.547, 7.702, 6.649], [5.788, 1.41, 8.848], [9.516, 9.493, 2.537], [10.583, 2.398, 5.893], [0.564, 3.091, 2.075], [3.547, 8.319, 9.596], [2.085, 0.724, 6.232], [5.794, 9.487, 7.665], [7.171, 2.424, 10.879], [7.413, 8.639, 0.867], [8.951, 3.864, 9.496], [5.6, 3.674, 6.422], [0.723, 7.372, 0.248], [4.405, 5.747, 5.412], [1.356, 9.118, 2.137], [9.122, 1.24, 9.374], [3.821, 8.891, 3.059], [0.487, 4.458, 10.334], [10.644, 7.964, 4.086], [3.444, 5.461, 10.553], [6.297, 2.791, 4.014], [10.391, 5.735, 8.307], [8.328, 0.006, 0.899], [10.245, 9.642, 0.019]], "Si": [[9.779, 10.499, 1.367], [11.048, 7.191, 8.064], [1.146, 10.602, 6.952], [4.743, 0.398, 1.106], [6.712, 3.76, 5.26], [4.219, 4.536, 6.518], [1.229, 3.08, 9.775], [11.047, 4.23, 3.083], [3.829, 4.42, 9.437], [3.24, 0.174, 5.136], [2.764, 8.262, 8.202], [9.123, 8.572, 3.807], [5.712, 2.268, 10.162], [10.427, 4.396, 9.16], [11.067, 2.043, 1.022], [9.352, 2.592, 4.881], [5.712, 6.505, 4.712], [7.59, 7.145, 0.222], [0.456, 8.129, 5.42], [4.952, 8.87, 6.436], [7.298, 10.083, 0.148], [3.93, 7.361, 2.512], [10.5, 8.029, 10.772], [2.642, 9.918, 2.544], [8.15, 0.011, 5.287], [8.676, 2.447, 10.344], [5.667, 1.282, 4.027]]}}, "run_times": ["melt and quench on the learned potential PET-MAD-S 1.6 (with VASP's single points, to correct its pressure), 6 runs (101 atoms): 3,367 to 7,083 s each on 4 vCPUs (AMD EPYC, Intel Xeon).", "r²SCAN+rVV10 relaxation in VASP, 6 runs (101 atoms): 248 to 867 s each on 16 vCPUs (AMD EPYC, Intel Xeon).", "r²SCAN response to a field in VASP, 4 runs (101 atoms): 742 to 1,487 s each on 16 vCPUs (AMD EPYC, Intel Xeon).", "r²SCAN+rVV10 force constants in VASP, 4 runs (101 atoms): 431 to 743 s each on 16 vCPUs (AMD EPYC, Intel Xeon).", "r²SCAN+rVV10 elastic constants in VASP, 6 runs (101 atoms): 826 to 1,144 s each on 16 vCPUs (AMD EPYC, Intel Xeon).", "HSE06 levels in VASP, 4 runs (101 atoms): 132 to 254 s each on 16 vCPUs (AMD EPYC).", "r²SCAN optical spectrum in VASP, 4 runs (101 atoms): 482 to 607 s each on 16 vCPUs (AMD EPYC)."]}